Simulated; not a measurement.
{"step": "AlClF2* → AlClF* + F*", "face": "RuAl(110)", "about": "Part of a network of reactions for the thermal atomic layer deposition of RuAl on itself. The slab was cut from the crystal at rev-vdW-DF2's lattice (a = 2.993 Å), and is 6.3 Å thick, with its lowest 50% of atoms held and Al and Ru outermost. In rev-vdW-DF2 its surface energy is 42% above that of the lowest face that was tried, (100), at chemical potentials midway between those of the film's equilibria with its two neighbouring solids. In rev-vdW-DF2's tests of this slab with Cl, CO and an adatom, a finer k-mesh than the energies' moved an energy of adsorption by up to 0.007 eV (0.4%), a wider cell (where the site was the same) by 0.01 eV (0.6%), and more held layers by 0.05 eV (2.7%), where the percentages are of those energies' mean size. The clean slab has no moment in rev-vdW-DF2, but r²SCAN+rVV10 has a magnetic state that is 1 meV an atom lower, which isn't used.", "method": "Plane-wave PAW DFT in our DFT code. rev-vdW-DF2 made the structures and vibrations, from starts that learned potentials proposed, and r²SCAN+rVV10, optB88-vdW and RPBE are single points on those structures. optB88-vdW is close kin to rev-vdW-DF2, so their agreement shows little, and RPBE has no dispersion, so it binds large fragments too weakly. A star marks what is adsorbed. Each fragment is alone in its cell on a clean face, where a film that grows is crowded and rough. Energies are electronic, with no zero-point energy unless they say so. The slab is Al32Ru32, with its lowest 32 atoms held, in a cell of 1.01 nm² by 22.5 Å, with a dipole correction. Its k-mesh is 2×2 shifted for structures and 3×3 for energies, which are extrapolated from a Gaussian smearing of 0.2 eV. Each energy had a search for lower electronic states. rev-vdW-DF2's also tested for a magnet, and the other methods have spin only where it found one. Wavenumbers are with the slab held still, so by the reduced mass the stretch of a bond to one of its atoms is too low, by up to about half where that atom is much the lighter. Reactants and products are each at their lowest found, and apart, from runs that aren't among those timed here. Free molecules and solids were relaxed in rev-vdW-DF2 too, in cells and meshes of their own, and each method has one cutoff for them and the slab. Atoms count as bonded within 1.22 times the sum of their covalent radii plus 0.1 Å, and hollows of different stacking aren't told apart.", "search": "The learned potential PET-MAD began 18 scans and 40 guesses with the bonds half made, and refined the lowest, which it also tried at 24 other places. Another learned potential climbed from 32 copies of the lowest tops. DFT tried 3 of the lowest paths, and a lower one may exist. Moves between sites and conformers are taken to be faster than the step. One calculator jumped between all these structures, which is the likely cause of any warning on its trajectory's energy.", "known_errors": ["Against 15 barriers of small molecules on Ru, Rh, Ir and NiAl, derived from measurements (three are those of functionals that match molecular beams, one of them RPBE), the mean absolute error was 0.41 eV (46% of the mean size) in rev-vdW-DF2, 0.50 (55%) in r²SCAN+rVV10, 0.35 (39%) in optB88-vdW and 0.16 (18%) in RPBE. On average rev-vdW-DF2 put the 7 from the gas 0.56 eV (77%) too low, the 5 splittings on the surface 0.29 eV (31%) too low and the 3 recombinations 0.28 eV (22%) too high. In rev-vdW-DF2, 29 differences between them of over 0.2 eV (0.87 on average) were 58% off, and 86% had the right sign. So rev-vdW-DF2 missed our pass mark (0.2 eV and 25%, with differences under 50% off and 85% right in sign). RPBE met it. Trends between faces are barely tested. No measured case had a halogen, a precursor or a large ligand, or was on Mo or a silicide.", "In all 26 whole reactions that were checked against tabulated enthalpies (of metal halides, carbonyls and RuO₄), all four methods put the way from the gaseous precursor to the film too far uphill, by a mean 1.6 to 1.9 eV a molecule (47% to 57% of the mean size). Their spread doesn't show this error, and how it's shared among the steps is unknown.", "A random 162 steps were searched again on PET-MAD alone, about three times as hard and from another seed. In rev-vdW-DF2 its top was over 0.1 eV lower (about 14% of a typical barrier) in 24, and that much higher in 11. Only 10 of the lower ones were converged saddles that lead to the products, and those were at most 0.5 eV lower.", "As a test of the program alone, VASP made r²SCAN+rVV10 single points on the same structures for 1099 steps of smaller fragments without spin. Its barriers differed from our DFT code's by a mean 0.004 eV (0.6% of their mean size), and by at most 0.03."], "outcome": "The top is a saddle that was converged on DFT's forces, with a negative curvature along its mode. DFT relaxations from its two sides gave the structures before and after it. Those could stop at 0.05 eV/Å, so either may be a shelf and no true minimum.", "top_above_the_reactants_eV": {"rev-vdW-DF2": 0.51, "r²SCAN+rVV10": 0.49, "optB88-vdW": 0.52, "RPBE": 0.53, "range": "0.04 eV, 8% of their mean size (0.03 eV without RPBE)"}, "top_above_the_free_molecule_eV": {"rev-vdW-DF2": -1.51, "r²SCAN+rVV10": -1.78, "optB88-vdW": -1.51, "RPBE": -0.64, "range": "1.14 eV, 84% of their mean size (0.27 eV without RPBE)", "signs": "agree"}, "reaction_energy_eV": {"rev-vdW-DF2": 0.56, "r²SCAN+rVV10": 0.64, "optB88-vdW": 0.58, "RPBE": 0.58, "range": "0.08 eV, 14% of their mean size (0.08 eV without RPBE)", "signs": "agree"}, "rates": {"about": "By transition-state theory, at kT/h over the highest in free energy of the top and the two sides, with no tunnelling, diffusion or count of equivalent paths. Where two fragments meet, a constant is per site, and is to be multiplied by both coverages. The adsorbate's atoms vibrate harmonically on a rigid slab, with imaginary modes and those under 50 cm⁻¹ raised to that, which understates the entropy of what is loosely bound.", "°C": [200, 300, 400], "forward": {"rev-vdW-DF2_zero_point_change_to_the_top_eV": -0.02, "rev-vdW-DF2_prefactor_over_the_top_at_300_°C_per_s": "1.2e+13", "log10_rate_constant_per_s": {"rev-vdW-DF2": [7.8, 8.8, 9.5], "r²SCAN+rVV10": [7.2, 8.5, 9.4], "optB88-vdW": [7.7, 8.7, 9.4], "RPBE": [7.6, 8.6, 9.3], "range": [0.6, 0.3, 0.2], "range_without_RPBE": [0.6, 0.3, 0.1]}}, "backward": {"rev-vdW-DF2_zero_point_change_to_the_top_eV": 0.0, "rev-vdW-DF2_prefactor_over_the_top_at_300_°C_per_s": "1.7e+12", "log10_rate_constant_per_s": {"rev-vdW-DF2": [12.8, 12.7, 12.6], "r²SCAN+rVV10": [13.0, 13.1, 13.1], "optB88-vdW": [12.9, 12.8, 12.7], "RPBE": [12.8, 12.7, 12.6], "range": [0.2, 0.4, 0.5], "range_without_RPBE": [0.2, 0.4, 0.5]}}, "from_the_gas": {"about": "Of an ideal gas that is trapped at every collision, and then either leaves or takes this step, on 15 sites a nm².", "collisions_per_site_and_s_at_10_Pa": [8100.0, 7300.0, 6800.0], "log10_chance_per_collision": {"rev-vdW-DF2": [0.0, 0.0, 0.0], "r²SCAN+rVV10": [0.0, 0.0, 0.0], "optB88-vdW": [0.0, 0.0, 0.0], "RPBE": [0.0, 0.0, -0.1], "range": [0.0, 0.0, 0.1], "range_without_RPBE": [0.0, 0.0, 0.0]}}}, "in_rev-vdW-DF2": {"apart": {"AlClF2*": "Al to 1 Al and 2 Ru; Cl to 1 Ru; F to 1 Al", "AlClF*": "Al to 2 Al and 2 Ru; Cl to 1 Ru", "F*": "F to 2 Al"}, "along_the_path": {"before": {"eV_against_the_top_on_the_structures_mesh": -0.52, "parting_Al1–F4_Å": 1.81, "bonded": "Al to 1 Al and 2 Ru; Cl to 1 Ru; F to 1 Al"}, "top": {"eV_against_the_top_on_the_structures_mesh": 0.0, "parting_Al1–F4_Å": 2.97, "bonded": "Al to 2 Al and 2 Ru; Cl to 1 Ru; F to 1 Al"}, "after": {"eV_against_the_top_on_the_structures_mesh": 0.0, "parting_Al1–F4_Å": 3.2, "bonded": "Al to 2 Al and 2 Ru; Cl to 1 Ru; F to 1 Al"}}, "at_the_top": {"bonds_to_the_slab_Å": {"Al1–Ru(s)": [2.4, 3.07], "Al1–Al(s)": [2.95, 3.13], "Cl2–Ru(s)": [2.52], "F4–Al(s)": [1.78]}, "own_bonds_Å": {"Al1–Cl2": 2.24, "Al1–F3": 1.66}, "bader_charge_e": -0.34, "bader_charges_e": {"Al1": 2.09, "Cl2": -0.7, "F3": -0.87, "F4": -0.86}, "work_function_eV": {"clean": 4.91, "with_it": 5.66}, "d_band_centre_of_the_bonded_atoms_when_clean_eV": -0.83, "largest_move_of_a_slab_atom_Å": 0.17, "wavenumbers_cm-1": "15i 44 57 71 102 122 177 192 247 382 442 805", "structure_Å": "Al1 0.00 0.00 2.18; Cl2 1.27 1.80 2.60; F3 -0.44 -0.58 3.68; F4 2.67 -1.12 1.56; Al(s) -1.39 1.74 -0.01; Al(s) 1.92 -0.60 0.03; Ru(s) 1.21 1.87 0.08; Ru(s) -0.61 -0.72 -0.02"}}, "notes": ["No barrier was sought between the gas and its adsorbed state.", "In rev-vdW-DF2, r²SCAN+rVV10, optB88-vdW, RPBE the top lies below the reactants or the products, so the barrier is only the rise to the higher of those."], "run_times": ["a search for a fragment's poses with the learned potential PET-MAD (68 atoms): 467 s on 16 vCPUs (Intel Xeon).", "a search for a step's saddles with the learned potential PET-MAD (68 atoms): 580 s on 16 vCPUs (AMD EPYC).", "rev-vdW-DF2 search for a saddle and its ends in our DFT code, with the learned potential PET-MAD choosing the steps, 2 runs (68 atoms): 226 to 297 s each on 16 vCPUs (AMD EPYC).", "rev-vdW-DF2 relaxation of a slab in our DFT code (64 atoms): 22 s on 16 vCPUs (AMD EPYC).", "rev-vdW-DF2 single point on a slab in our DFT code, with a search for lower electronic states, 3 runs (64 to 68 atoms): 40 to 566 s each on 16 vCPUs (AMD EPYC, Intel Xeon).", "r²SCAN+rVV10 single point on a slab in our DFT code, with a search for lower electronic states, 2 runs (64 to 68 atoms): 60 to 150 s each on 16 vCPUs (AMD EPYC, Intel Xeon).", "optB88-vdW single point on a slab in our DFT code, with a search for lower electronic states, 2 runs (64 to 68 atoms): 34 to 61 s each on 16 vCPUs (AMD EPYC, Intel Xeon).", "RPBE single point on a slab in our DFT code, with a search for lower electronic states, 2 runs (64 to 68 atoms): 22 to 61 s each on 16 vCPUs (Intel Xeon).", "searches for saddles and their ends with a learned potential, and not DFT (68 atoms): 6 s on one shared H100.", "rev-vdW-DF2 force constants of an adsorbate by finite differences in our DFT code (68 atoms): 552 s on 16 vCPUs (Intel Xeon)."]}